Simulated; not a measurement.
{"step": "CO2* → CO* + O*", "face": "Ir(111)", "about": "Part of a network of reactions for the thermal atomic layer deposition of Ir on itself. The slab was cut from the crystal at rev-vdW-DF2's lattice (a = 3.859 Å), and is 11.1 Å thick, with its lowest 67% of atoms held. In rev-vdW-DF2's tests of this slab with Cl, CO and an adatom, a finer k-mesh than the energies' moved an energy of adsorption by up to 0.02 eV (1.0%), a wider cell (where the site was the same) by 0.05 eV (2.3%), and more held layers by 0.06 eV (2.9%), where the percentages are of those energies' mean size.", "method": "Plane-wave PAW DFT in our DFT code. rev-vdW-DF2 made the structures and vibrations, from starts that learned potentials proposed, and r²SCAN+rVV10, optB88-vdW and RPBE are single points on those structures. optB88-vdW is close kin to rev-vdW-DF2, so their agreement shows little, and RPBE has no dispersion, so it binds large fragments too weakly. A star marks what is adsorbed. Each fragment is alone in its cell on a clean face, where a film that grows is crowded and rough. Energies are electronic, with no zero-point energy unless they say so. The slab is Ir96, with its lowest 64 atoms held, in a cell of 1.03 nm² by 27.5 Å, with a dipole correction. Its k-mesh is 2×2 shifted for structures and 3×3 shifted for energies, which are extrapolated from a Gaussian smearing of 0.2 eV. Each energy had a search for lower electronic states. rev-vdW-DF2's also tested for a magnet, and the other methods have spin only where it found one. Wavenumbers are with the slab held still, so by the reduced mass the stretch of a bond to one of its atoms is too low, by up to about half where that atom is much the lighter. Reactants and products are each at their lowest found, and apart, from runs that aren't among those timed here. Free molecules and solids were relaxed in rev-vdW-DF2 too, in cells and meshes of their own, and each method has one cutoff for them and the slab. Atoms count as bonded within 1.22 times the sum of their covalent radii plus 0.1 Å, and hollows of different stacking aren't told apart.", "search": "The learned potential PET-MAD began 18 scans and 40 guesses with the bonds half made, and refined the lowest, which it also tried at 24 other places. Another learned potential climbed from 32 copies of the lowest tops. DFT tried 2 of the lowest paths, and a lower one may exist. Moves between sites and conformers are taken to be faster than the step. One calculator jumped between all these structures, which is the likely cause of any warning on its trajectory's energy.", "known_errors": ["Against 15 barriers of small molecules on Ru, Rh, Ir and NiAl, derived from measurements (three are those of functionals that match molecular beams, one of them RPBE), the mean absolute error was 0.41 eV (46% of the mean size) in rev-vdW-DF2, 0.50 (55%) in r²SCAN+rVV10, 0.35 (39%) in optB88-vdW and 0.16 (18%) in RPBE. On average rev-vdW-DF2 put the 7 from the gas 0.56 eV (77%) too low, the 5 splittings on the surface 0.29 eV (31%) too low and the 3 recombinations 0.28 eV (22%) too high. In rev-vdW-DF2, 29 differences between them of over 0.2 eV (0.87 on average) were 58% off, and 86% had the right sign. So rev-vdW-DF2 missed our pass mark (0.2 eV and 25%, with differences under 50% off and 85% right in sign). RPBE met it. Trends between faces are barely tested. No measured case had a halogen, a precursor or a large ligand, or was on Mo or a silicide.", "A random 162 steps were searched again on PET-MAD alone, about three times as hard and from another seed. In rev-vdW-DF2 its top was over 0.1 eV lower (about 14% of a typical barrier) in 24, and that much higher in 11. Only 10 of the lower ones were converged saddles that lead to the products, and those were at most 0.5 eV lower.", "As a test of the program alone, VASP made r²SCAN+rVV10 single points on the same structures for 1099 steps of smaller fragments without spin. Its barriers differed from our DFT code's by a mean 0.004 eV (0.6% of their mean size), and by at most 0.03."], "outcome": "The top is a saddle that was converged on DFT's forces, with a negative curvature along its mode. DFT relaxations from its two sides gave the structures before and after it. Those could stop at 0.05 eV/Å, so either may be a shelf and no true minimum.", "top_above_the_reactants_eV": {"rev-vdW-DF2": 0.49, "r²SCAN+rVV10": 0.42, "optB88-vdW": 0.55, "RPBE": 0.99, "range": "0.57 eV, 93% of their mean size (0.13 eV without RPBE)"}, "top_above_the_free_molecule_eV": {"rev-vdW-DF2": 0.32, "r²SCAN+rVV10": 0.16, "optB88-vdW": 0.32, "RPBE": 1.09, "range": "0.93 eV, 197% of their mean size (0.16 eV without RPBE)", "signs": "agree"}, "reaction_energy_eV": {"rev-vdW-DF2": -0.8, "r²SCAN+rVV10": -0.99, "optB88-vdW": -0.75, "RPBE": -0.36, "range": "0.63 eV, 87% of their mean size (0.24 eV without RPBE)", "signs": "agree"}, "rates": {"about": "By transition-state theory, at kT/h over the highest in free energy of the top and the two sides, with no tunnelling, diffusion or count of equivalent paths. Where two fragments meet, a constant is per site, and is to be multiplied by both coverages. The adsorbate's atoms vibrate harmonically on a rigid slab, with imaginary modes and those under 50 cm⁻¹ raised to that, which understates the entropy of what is loosely bound.", "°C": [200, 300, 400], "forward": {"rev-vdW-DF2_zero_point_change_to_the_top_eV": -0.06, "rev-vdW-DF2_prefactor_over_the_top_at_300_°C_per_s": "3.2e+10", "log10_rate_constant_per_s": {"rev-vdW-DF2": [5.9, 6.7, 7.3], "r²SCAN+rVV10": [6.6, 7.3, 7.8], "optB88-vdW": [5.3, 6.2, 6.8], "RPBE": [0.6, 2.3, 3.5], "range": [6.0, 5.0, 4.3], "range_without_RPBE": [1.3, 1.1, 1.0]}}, "backward": {"rev-vdW-DF2_zero_point_change_to_the_top_eV": -0.03, "rev-vdW-DF2_prefactor_over_the_top_at_300_°C_per_s": "3.5e+12", "log10_rate_constant_per_s": {"rev-vdW-DF2": [-0.9, 1.5, 3.2], "r²SCAN+rVV10": [-2.3, 0.3, 2.2], "optB88-vdW": [-1.0, 1.4, 3.0], "RPBE": [-1.5, 1.0, 2.7], "range": [1.4, 1.2, 1.0], "range_without_RPBE": [1.4, 1.2, 1.0]}}, "from_the_gas": {"about": "Of an ideal gas that is trapped at every collision, and then either leaves or takes this step, on 15 sites a nm².", "collisions_per_site_and_s_at_10_Pa": [12000.0, 11000.0, 10000.0], "log10_chance_per_collision": {"rev-vdW-DF2": [-6.4, -5.8, -5.3], "r²SCAN+rVV10": [-4.7, -4.4, -4.1], "optB88-vdW": [-6.5, -5.8, -5.4], "RPBE": [-14.7, -12.6, -11.1], "range": [10.0, 8.2, 7.0], "range_without_RPBE": [1.8, 1.4, 1.3]}}}, "in_rev-vdW-DF2": {"apart": {"CO2*": "no bond to the slab", "CO*": "C to 1 Ir", "O*": "O to 3 Ir"}, "along_the_path": {"before": {"eV_against_the_top_on_the_structures_mesh": -0.15, "parting_O1–C2_Å": 1.41, "bonded": "O to 2 Ir; C to 1 Ir"}, "top": {"eV_against_the_top_on_the_structures_mesh": 0.0, "parting_O1–C2_Å": 1.76, "bonded": "O to 2 Ir; C to 1 Ir"}, "after": {"eV_against_the_top_on_the_structures_mesh": -1.28, "parting_O1–C2_Å": 3.27, "bonded": "O to 3 Ir; C to 1 Ir"}}, "at_the_top": {"bonds_to_the_slab_Å": {"O1–Ir(s)": [2.07, 2.07], "C2–Ir(s)": [1.97]}, "own_bonds_Å": {"O1–C2": 1.76, "C2–O3": 1.17}, "bader_charge_e": -0.71, "bader_charges_e": {"O1": -0.73, "C2": 1.11, "O3": -1.09}, "work_function_eV": {"clean": 5.75, "with_it": 6.11}, "d_band_centre_of_the_bonded_atoms_when_clean_eV": -2.13, "largest_move_of_a_slab_atom_Å": 0.11, "wavenumbers_cm-1": "382i 66 166 273 325 419 484 605 1898", "structure_Å": "O1 0.00 0.00 1.63; C2 0.01 1.73 1.96; O3 0.02 1.98 3.10; Ir(s) -1.37 -0.08 0.07; Ir(s) 1.37 -0.08 0.07; Ir(s) -0.01 2.36 0.09"}}, "notes": ["In RPBE the reactant lies above the free molecule at this structure, so that method's rates here mean little.", "No barrier was sought between the gas and its adsorbed state."], "run_times": ["a search for a fragment's poses with the learned potential PET-MAD (99 atoms): 203 s on 16 vCPUs (AMD EPYC).", "a search for a step's saddles with the learned potential PET-MAD (99 atoms): 1,035 s on 16 vCPUs (AMD EPYC).", "rev-vdW-DF2 search for a saddle and its ends in our DFT code, with the learned potential PET-MAD choosing the steps (99 atoms): 713 s on 16 vCPUs (AMD EPYC).", "rev-vdW-DF2 relaxation of a slab in our DFT code (96 atoms): 58 s on 16 vCPUs (AMD EPYC).", "rev-vdW-DF2 single point on a slab in our DFT code, with a search for lower electronic states, 3 runs (96 to 99 atoms): 30 to 457 s each on 16 vCPUs (AMD EPYC).", "r²SCAN+rVV10 single point on a slab in our DFT code, with a search for lower electronic states, 2 runs (96 to 99 atoms): 206 to 221 s each on 16 vCPUs (AMD EPYC).", "optB88-vdW single point on a slab in our DFT code, with a search for lower electronic states, 2 runs (96 to 99 atoms): 52 to 66 s each on 16 vCPUs (AMD EPYC).", "RPBE single point on a slab in our DFT code, with a search for lower electronic states, 2 runs (96 to 99 atoms): 39 to 75 s each on 16 vCPUs (AMD EPYC).", "searches for saddles and their ends with a learned potential, and not DFT (99 atoms): 15 s on one shared H100.", "rev-vdW-DF2 force constants of an adsorbate by finite differences in our DFT code (99 atoms): 380 s on 16 vCPUs (AMD EPYC)."]}